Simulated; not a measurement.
{"formula": "Fe2Pd8Au", "space_group": "C2/m", "property": "Bader charges", "method": {"name": "r²SCAN, with Bader's analysis of the density", "program": "our DFT code", "known_error": "In our tests on over 100 crystals, our DFT code's and VASP's mean charges of an element differed by 0.01 e in the median, and by about 0.3 e at most, in perchlorates, where our DFT code's match a calculation with all the electrons."}, "notes": ["Sites are numbered by element in the order of the structure's list, and are given only where an element's atoms differ by 0.05 e or more.", "A Bader charge is not an oxidation state: in a salt it's usually smaller, and in an alloy it also counts how the atoms share the space.", "Our own script averages the atoms' charges, and gives any maximum of the density on a bond between two like atoms of a non-metal or metalloid to those atoms.", "Electrons between the atoms, as in an electride, count as an atom's unless the density has a maximum there.", "The values leave out spin–orbit coupling.", "The remaining notes are on the crystal's structure and ground state.", "r²SCAN puts the magnetic metals Cr, Fe and Co too low in energy beside many of their compounds, so one that has been made can seem unstable, most of all where that element is among its competing phases.", "r²SCAN can give a metal moments that are too large, or that the real one lacks, and can choose the wrong order."], "structure": {"cell": {"a": 13.877, "b": 3.94, "c": 6.237, "beta": 107.1}, "sites": [["Fe", "4i", 0.276, 0, 0.3476], ["Pd", "4i", 0.1012, 0, 0.4657], ["Pd", "4i", 0.1823, 0, 0.9164], ["Pd", "4i", 0.3521, 0, 0.7901], ["Pd", "4i", 0.4532, 0, 0.2746], ["Au", "2a", 0, 0, 0]], "relaxed_in": "r²SCAN", "starting_structure": "a calculated one from the Alexandria database"}, "values": {"mean_charges_e": {"Fe": 0.84, "Pd": -0.18, "Au": -0.21}, "charges_of_unlike_sites_e": {"Pd1": -0.22, "Pd2": -0.19, "Pd3": -0.23, "Pd4": -0.1}, "mean_basin_volumes_Å3": {"Fe": 10.5, "Pd": 15.5, "Au": 17.6}}, "ground_state": {"method": "r²SCAN", "program": "our DFT code", "energy_above_hull_meV_per_atom": 7, "magnetic_order": "ferromagnetic"}, "run_times": {"this_property": ["Our DFT code, r²SCAN single point with Bader charges (11 atoms, 588 k-points, spin-polarised): 75 s on 16 vCPUs (AMD EPYC)."]}}